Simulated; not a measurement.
{"formula": "Mg6PdCu2", "space_group": "Immm", "property": "plasma frequency and Fermi velocity", "method": {"name": "r²SCAN", "program": "The DFT code and BoltzTraP2 26.3.1", "known_error": "In our tests on 28 metals, its plasma frequencies missed the measured ones by 13% in the median and were mostly too high, most of all in the magnets Fe and FeSn, at 1.7 and 2.6 times the measured."}, "notes": ["BoltzTraP2 interpolated the bands from 6346 irreducible k-points. The sums over the Fermi surface are at 300 K, without spin–orbit coupling. The plasma frequency is Drude's, unscreened. All electrons are taken to have one mean free path λ, which isn't calculated. Correlations that make electrons heavier are left out."], "values": {"plasma_frequency_eV": 5.16, "rms_fermi_velocity_1e5_m_per_s": 6.86, "resistivity_times_mean_free_path_1e-16_ohm_m2": 13.8, "lowest_plasma_frequency_eV": 4.86, "highest_plasma_frequency_eV": 5.32, "resistivity_times_mean_free_path_along_best_axis_1e-16_ohm_m2": 13.2, "resistivity_times_mean_free_path_along_worst_axis_1e-16_ohm_m2": 15.2}, "structure": {"cell": {"a": 8.246, "b": 8.599, "c": 9.11}, "sites": [["Mg", "8l", 0, 0.2871, 0.3313], ["Mg", "8m", 0.1917, 0, 0.2487], ["Mg", "8n", 0.1827, 0.2783, 0], ["Pd", "2a", 0, 0, 0], ["Pd", "2c", 0.5, 0.5, 0], ["Cu", "4e", 0.3469, 0, 0], ["Cu", "4j", 0.5, 0, 0.3693]], "relaxed_in": "r²SCAN", "starting_structure": "a calculated one from the Alexandria database"}, "ground_state": {"method": "r²SCAN", "program": "dft", "energy_above_hull_meV_per_atom": 42, "magnetic_order": "none"}, "notes_on_the_results": {"notes": ["The plasma frequency is 5.32 eV along c, 5.29 along b and 4.86 along a, with a root mean square of 5.16. On their own k-mesh, these sums have 0.39 states per eV and atom at the Fermi level.", "The resistivity times λ is 13.2 × 10⁻¹⁶ Ω m² along b, 13.3 along c and 15.2 along a, with a harmonic mean of 13.8."]}, "run_times": {"this_property": ["r²SCAN single point with band energies, 19 runs (18 atoms, 192 k-points): from 10 s (bands at 51 k-points) to 90 s (bands at 320 k-points) on 16 vCPUs, summing to 15 min.", "BoltzTraP2, band interpolation and Boltzmann transport, 5 runs (18 atoms, 7 bands): from 5 s (51 irreducible k-points) to 26 s (2,197 irreducible k-points) on 4 vCPUs, summing to 58 s.", "BoltzTraP2, band interpolation and Boltzmann transport (18 atoms, 7 bands, 6,346 irreducible k-points): 2.2 min on 32 vCPUs (Intel Xeon).", "Together these used 5.3 vCPU-hours."]}}